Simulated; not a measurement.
{"formula": "CaSnI4", "space_group": "C2/m", "property": "spin–orbit splittings at the band edges", "method": {"name": "r²SCAN with spin–orbit coupling", "program": "dft", "known_error": "In our tests on 11 semiconductors with no atom heavier than tellurium, r²SCAN's split-off energies were typically 5% under the measured ones (in Carrier and Wei, arXiv:cond-mat/0403409), while its gaps are usually too narrow, and its spin splittings have had only one test against measurement (Sakano et al., arXiv:1205.3005)."}, "notes": ["The bands, and so the gap, were made self-consistent with spin–orbit coupling, with no atom moved.", "The crystal has an inversion, which with time reversal keeps every level twofold, so no band's spins are split.", "Coordinates of k are in the reciprocal axes of the conventional cell.", "The remaining notes are on the crystal's structure and ground state.", "The gap of a halide in r²SCAN+rVV10 is typically 25 to 35% too narrow, by our tests.", "With spin–orbit coupling a gap in r²SCAN+rVV10 is usually too narrow, so it needn't be nearer the real one than the gap without."], "structure": {"cell": {"a": 15.934, "b": 4.469, "c": 7.817, "beta": 119.06}, "sites": [["Ca", "2a", 0, 0, 0], ["Sn", "2d", 0, 0.5, 0.5], ["I", "4i", 0.1302, 0, 0.8022], ["I", "4i", 0.372, 0, 0.7097]], "relaxed_in": "r²SCAN+rVV10", "starting_structure": "a calculated one, made by putting other elements into a structure from the Materials Project or the Crystallography Open Database and relaxing it with the learned potential PET-OMat"}, "values": {"r²SCAN_gap_without_the_coupling_eV": 2.46, "r²SCAN_gap_with_the_coupling_eV": 2.31, "valence_top_at": "zone-boundary point k = (0, 0, 0.5)", "conduction_bottom_at": "zone-boundary point k = (1, 0, 0)", "valence_spin_splitting_meV": 0, "valence_spin_splitting_coefficient_α_eV_Å": 0, "conduction_spin_splitting_meV": 0, "conduction_spin_splitting_coefficient_α_eV_Å": 0}, "ground_state": {"method": "r²SCAN+rVV10", "program": "dft", "energy_above_hull_meV_per_atom": 0, "magnetic_order": "none"}, "notes_on_the_results": {"notes": ["Without the coupling, neither edge is a threefold level that lies clear of the other bands, so no split-off energy is given."]}, "run_times": {"this_property": ["r²SCAN single point, 2 runs (6 atoms): 8 s (45 k-points) and 12 s (200 k-points) on 4 vCPUs.", "r²SCAN single point with band energies, 2 runs (6 atoms, 45 k-points): 19 s (bands at 105 k-points) and 20 s (bands at 33 k-points) on 4 vCPUs.", "r²SCAN+SOC single point with band energies (6 atoms, 45 k-points, with a search for the band edges over many further k-points): 10 s on 16 vCPUs (AMD EPYC).", "Together these used 6.6 vCPU-minutes."]}}